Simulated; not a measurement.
{"material": "amorphous Si₆₈Al₂₁B₁₁ oxide", "family": "silicate glasses and oxynitrides", "design": {"base": "Si", "second": "Al", "second_percent": 21, "third": "B", "third_percent": 11, "fourth": null, "fourth_percent": 0, "nitrogen": 0}, "nominal_atomic_percent": {"Al": 7.39, "B": 3.87, "O": 64.79, "Si": 23.94}, "method": "One cell of this glass, which learned potentials quenched from the melt and DFT then relaxed. One cell's values scatter about the glass's. Springs kept the hot anions from pairing. So fast a quench leaves more disorder than a real glass has, and the composition may really crystallise or unmix. VASP then calculated the cells in r²SCAN+rVV10 at one k-point, without spin. A learned potential proposes how the ions follow a strain or a field, and directions in which it slides are pinned. That can leave one cell's modulus a fifth too high. The moduli are Voigt's averages, an upper bound. Neighbours are counted within 1.32 times the cation's usual distance to its three nearest anions, and their means are over the cations. The mean bond length averages each kind of bond's median. The formation energy is from the elements' crystals and molecules, with no correction. The electrons' responses are plain r²SCAN's. The spectrum is of independent electrons on a finer mesh, with the empty bands raised by HSE06's shift. Tauc's line is fitted where α is 30,000 to 200,000 per cm, and no gap is given where it ends well below the cells' lowest transitions. The index is at 633 nm, from ε∞ in a finite field, with that spectrum's dispersion.", "check_against_measurements": {"summary": "Against measurements on dense films and bulk glasses of oxides and oxynitrides, this method's mean error, and its root-mean-square error in a change, were: density 1% low and 5% (45 cases); Young's modulus 18% low and 21% (29 cases); index 1% high and 3% (34 cases); dielectric constant κ 3% low and 37% (76 cases); Tauc gap 13% low and 23% (31 cases, and 1 with no value). Over amorphous materials of all sorts, they were 1% high and 2% for 50 bond lengths, and 1% high and 13% for 53 coordination numbers. No formation energy or thermal conductivity was compared.", "properties": {"density": {"bar": "met", "least_change_taken_as_resolved": "12%"}, "Young's modulus": {"bar": "missed, with an error in a change of 21% (23% among films), against a bar of 11% and 64% for predicting no change", "least_change_taken_as_resolved": "26%"}, "refractive index": {"bar": "missed, with an error in a change of 4.1% among films, against a bar of 3.5% and 19% for predicting no change", "least_change_taken_as_resolved": "7%"}, "dielectric constant κ": {"bar": "missed, with an error in a change of 37% (45% among films), against a bar of 15% and 90% for predicting no change", "least_change_taken_as_resolved": "45%"}, "Tauc gap": {"bar": "missed, with an error in a change of 23%, against a bar of 9% and 39% for predicting no change", "least_change_taken_as_resolved": "26%"}, "mean bond length": {"bar": "missed, with an error in a change of 2.7% among films, against a bar of 2% and 22% for predicting no change", "least_change_taken_as_resolved": "4%"}, "mean coordination number": {"bar": "missed, with an error in a change of 13% (15% among films), against a bar of 10% and 69% for predicting no change", "least_change_taken_as_resolved": "17%"}}}, "atoms_in_the_cell": {"Al": 8, "B": 4, "O": 66, "Si": 24}, "density_g_per_cm3": 2.243, "youngs_modulus_gpa": 61.357, "mean_coordination": 3.917, "mean_bond_length_angstrom": 1.634, "formation_energy_ev_per_atom": -2.955, "static_dielectric_constant": 4.074, "refractive_index": 1.479, "tauc_gap_ev": 6.808, "bulk_modulus_gpa": 34.33, "shear_modulus_gpa": 25.52, "electronic_dielectric_constant": 2.165, "hse06_gap_between_levels_at_gamma_ev": 6.18, "failures": [], "structure_from_the_learned_potential": {"cubic_cell_side_angstrom": 11.406, "positions_angstrom": {"Al": [[4.217, 6.113, 11.339], [10.274, 6.981, 4.88], [2.498, 4.252, 9.387], [0.52, 1.637, 0.848], [4.345, 8.347, 4.034], [2.989, 7.811, 1.66], [0.454, 9.994, 9.166], [1.533, 7.421, 4.746]], "B": [[9.265, 0.692, 8.928], [7.356, 3.038, 1.004], [8.034, 8.22, 8.913], [10.244, 6.987, 2.165]], "O": [[6.86, 1.282, 4.325], [3.103, 5.014, 7.955], [0.435, 1.63, 2.533], [3.936, 3.527, 1.679], [9.138, 11.032, 9.796], [11.031, 5.858, 1.928], [0.24, 1.822, 5.084], [4.849, 7.945, 2.328], [0.387, 6.094, 4.358], [1.031, 6.685, 7.882], [1.463, 8.287, 0.959], [3.564, 7.582, 8.056], [6.233, 3.352, 0.294], [2.036, 9.366, 9.133], [8.512, 2.892, 0.296], [5.165, 7.214, 5.022], [1.821, 1.329, 7.105], [4.302, 1.753, 11.185], [0.029, 8.329, 5.366], [3.162, 6.009, 1.408], [3.891, 7.898, 11.276], [1.856, 2.686, 9.333], [8.073, 7.001, 8.323], [9.514, 6.384, 6.238], [2.613, 7.999, 3.465], [4.682, 9.494, 9.232], [4.727, 0.787, 5.909], [2.425, 0.139, 4.913], [9.262, 9.705, 6.001], [9.395, 1.606, 3.558], [8.632, 10.072, 0.741], [8.095, 4.535, 7.355], [9.601, 7.207, 3.324], [4.47, 9.969, 4.494], [10.251, 0.79, 0.372], [8.171, 8.259, 10.289], [0.249, 10.841, 6.051], [11.353, 7.445, 10.201], [3.967, 4.434, 10.632], [1.885, 0.822, 0.298], [10.253, 7.927, 1.166], [6.96, 11.06, 6.377], [11.172, 2.989, 0.004], [0.451, 0.333, 9.105], [9.481, 1.949, 9.436], [3.417, 10.038, 6.909], [7.454, 7.867, 1.514], [10.9, 9.218, 7.95], [6.135, 9.45, 11.395], [10.236, 5.546, 8.702], [2.589, 6.726, 5.853], [6.499, 5.998, 3.169], [1.267, 5.265, 10.056], [4.136, 5.097, 3.785], [6.071, 4.799, 5.605], [7.803, 9.359, 8.189], [1.747, 4.422, 2.85], [5.788, 6.103, 0.605], [6.667, 2.399, 6.678], [11.106, 9.789, 10.956], [9.026, 0.388, 7.635], [7.335, 2.885, 2.352], [3.069, 0.455, 9.333], [10.743, 3.798, 3.607], [3.819, 10.533, 0.117], [8.156, 3.515, 4.837]], "Si": [[1.179, 0.712, 5.771], [6.174, 6.963, 1.909], [7.955, 2.324, 3.749], [1.754, 1.226, 8.712], [3.383, 9.176, 8.286], [5.492, 5.762, 4.458], [4.641, 9.33, 10.825], [0.091, 8.227, 0.18], [9.806, 2.301, 10.989], [9.756, 10.738, 11.234], [9.01, 5.856, 7.66], [0.274, 4.994, 3.136], [4.634, 3.232, 0.251], [0.256, 6.182, 9.216], [2.595, 6.443, 7.425], [7.255, 3.834, 6.161], [6.31, 1.039, 5.84], [10.915, 2.175, 3.695], [3.247, 0.537, 10.943], [3.274, 4.747, 2.49], [8.259, 10.435, 7.071], [10.838, 9.526, 6.387], [7.613, 8.878, 0.265], [3.782, 10.92, 5.572]]}}, "structure_relaxed_by_dft": {"cubic_cell_side_angstrom": 11.376, "positions_angstrom": {"Al": [[4.208, 6.094, 11.298], [10.239, 6.955, 4.871], [2.513, 4.237, 9.364], [0.525, 1.639, 0.854], [4.327, 8.324, 4.021], [2.986, 7.798, 1.647], [0.443, 9.966, 9.145], [1.523, 7.403, 4.726]], "B": [[9.248, 0.706, 8.9], [7.35, 3.048, 0.998], [8.03, 8.195, 8.906], [10.197, 6.969, 2.157]], "O": [[6.82, 1.275, 4.317], [3.094, 4.986, 7.917], [0.438, 1.617, 2.539], [3.928, 3.511, 1.66], [9.113, 11.024, 9.778], [10.988, 5.839, 1.902], [0.209, 1.828, 5.091], [4.837, 7.92, 2.321], [0.381, 6.081, 4.328], [1.036, 6.674, 7.862], [1.466, 8.28, 0.949], [3.568, 7.555, 8.04], [6.23, 3.351, 0.28], [2.022, 9.331, 9.114], [8.515, 2.917, 0.3], [5.153, 7.198, 5.009], [1.813, 1.336, 7.087], [4.308, 1.74, 11.138], [0.026, 8.302, 5.349], [3.16, 5.996, 1.402], [3.886, 7.872, 11.23], [1.847, 2.683, 9.32], [8.06, 6.971, 8.32], [9.51, 6.351, 6.241], [2.601, 7.981, 3.448], [4.67, 9.489, 9.194], [4.691, 0.786, 5.911], [2.4, 0.152, 4.883], [9.229, 9.676, 5.975], [9.357, 1.58, 3.545], [8.608, 10.069, 0.757], [8.077, 4.508, 7.358], [9.554, 7.168, 3.32], [4.449, 9.949, 4.47], [10.236, 0.812, 0.371], [8.19, 8.243, 10.281], [0.249, 10.809, 6.048], [11.315, 7.433, 10.174], [3.968, 4.423, 10.593], [1.883, 0.823, 0.298], [10.223, 7.925, 1.171], [6.924, 11.021, 6.371], [11.175, 3.005, 0.009], [0.439, 0.331, 9.078], [9.478, 1.965, 9.404], [3.363, 10.001, 6.873], [7.447, 7.845, 1.524], [10.853, 9.186, 7.936], [6.132, 9.417, 11.35], [10.227, 5.511, 8.697], [2.584, 6.714, 5.829], [6.482, 5.964, 3.162], [1.304, 5.276, 10.044], [4.115, 5.073, 3.782], [6.053, 4.778, 5.601], [7.791, 9.331, 8.179], [1.732, 4.398, 2.826], [5.777, 6.086, 0.596], [6.642, 2.382, 6.679], [11.075, 9.774, 10.928], [9.004, 0.389, 7.608], [7.316, 2.886, 2.347], [3.055, 0.443, 9.303], [10.692, 3.786, 3.584], [3.816, 10.499, 0.121], [8.139, 3.491, 4.838]], "Si": [[1.163, 0.718, 5.757], [6.164, 6.938, 1.905], [7.922, 2.312, 3.738], [1.743, 1.226, 8.693], [3.369, 9.15, 8.26], [5.474, 5.74, 4.452], [4.637, 9.304, 10.787], [0.088, 8.218, 0.18], [9.801, 2.331, 10.956], [9.731, 10.729, 11.213], [8.996, 5.826, 7.661], [0.261, 4.973, 3.11], [4.635, 3.22, 0.233], [0.268, 6.168, 9.201], [2.597, 6.421, 7.399], [7.238, 3.814, 6.161], [6.275, 1.03, 5.834], [10.87, 2.164, 3.686], [3.243, 0.53, 10.915], [3.262, 4.726, 2.477], [8.23, 10.402, 7.056], [10.804, 9.494, 6.37], [7.609, 8.86, 0.279], [3.751, 10.894, 5.546]]}}, "run_times": ["melt and quench on the learned potential PET-MAD-S 1.6 (with VASP's single points, to correct its pressure), 6 runs (97 to 102 atoms): 2,989 to 5,128 s each on 4 vCPUs (AMD EPYC, Intel Xeon).", "r²SCAN+rVV10 relaxation in VASP, 6 runs (97 to 102 atoms): 292 to 786 s each on 16 vCPUs (AMD EPYC).", "r²SCAN response to a field in VASP, 4 runs (97 to 102 atoms): 844 to 1,170 s each on 16 vCPUs (AMD EPYC).", "r²SCAN response to a field in VASP (again, by damped steps, as the Born charges had missed their sum rule), 3 runs (102 atoms): 1,080 to 2,063 s each on 16 vCPUs (AMD EPYC, Intel Xeon).", "r²SCAN+rVV10 force constants in VASP, 4 runs (97 to 102 atoms): 465 to 672 s each on 16 vCPUs (AMD EPYC, Intel Xeon).", "r²SCAN+rVV10 elastic constants in VASP, 6 runs (97 to 102 atoms): 614 to 998 s each on 16 vCPUs (AMD EPYC, Intel Xeon).", "HSE06 levels in VASP, 4 runs (97 to 102 atoms): 101 to 174 s each on 16 vCPUs (AMD EPYC).", "r²SCAN optical spectrum in VASP, 4 runs (97 to 102 atoms): 377 to 628 s each on 16 vCPUs (AMD EPYC, Intel Xeon)."]}